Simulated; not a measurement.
{"formula": "Ba8RhAu3", "space_group": "C222", "property": "plasma frequency and Fermi velocity", "method": {"name": "r²SCAN", "program": "The DFT code and BoltzTraP2 26.3.1", "known_error": "In our tests on 28 metals, its plasma frequencies missed the measured ones by 13% in the median and were mostly too high, most of all in the magnets Fe and FeSn, at 1.7 and 2.6 times the measured."}, "notes": ["BoltzTraP2 interpolated the bands from 452 irreducible k-points. The sums over the Fermi surface are at 300 K, without spin–orbit coupling. The plasma frequency is Drude's, unscreened. All electrons are taken to have one mean free path λ, which isn't calculated. Correlations that make electrons heavier are left out."], "values": {"plasma_frequency_eV": 1.59, "rms_fermi_velocity_1e5_m_per_s": 2.9, "resistivity_times_mean_free_path_1e-16_ohm_m2": 62.2, "lowest_plasma_frequency_eV": 1.45, "highest_plasma_frequency_eV": 1.72, "resistivity_times_mean_free_path_along_best_axis_1e-16_ohm_m2": 56.2, "resistivity_times_mean_free_path_along_worst_axis_1e-16_ohm_m2": 68.6}, "structure": {"cell": {"a": 9.222, "b": 13.454, "c": 9.303}, "sites": [["Ba", "4g", 0, 0.2263, 0], ["Ba", "4h", 0, 0.2425, 0.5], ["Ba", "8l", 0.2336, 0.0069, 0.2351], ["Rh", "2a", 0, 0, 0], ["Au", "2d", 0, 0, 0.5], ["Au", "4k", 0.25, 0.25, 0.251]], "relaxed_in": "r²SCAN", "starting_structure": "a calculated one from the Alexandria database"}, "ground_state": {"method": "r²SCAN", "program": "dft", "energy_above_hull_meV_per_atom": 0, "magnetic_order": "none"}, "notes_on_the_results": {"notes": ["The plasma frequency is 1.72 eV along c, 1.57 along b and 1.45 along a, with a root mean square of 1.59. On their own k-mesh, these sums have 0.55 states per eV and atom at the Fermi level.", "The resistivity times λ is 56.2 × 10⁻¹⁶ Ω m² along c, 63.1 along b and 68.6 along a, with a harmonic mean of 62.2."]}, "run_times": {"this_property": ["r²SCAN single point with band energies, 7 runs (12 atoms, 72 k-points): from 19 s (bands at 32 k-points) to 84 s (bands at 452 k-points) on 16 vCPUs, summing to 6.3 min.", "BoltzTraP2, band interpolation and Boltzmann transport, 4 runs (12 atoms, 7 bands): from 2 s (32 irreducible k-points) to 2 s (452 irreducible k-points) on 4 vCPUs (Intel Xeon), summing to 8 s.", "Together these used 1.7 vCPU-hours."]}}